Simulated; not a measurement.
{"formula": "Zr6MnGa2", "space_group": "P-62m", "property": "altermagnetism and spin splitting", "method": {"name": "r²SCAN", "program": "dft", "known_error": "Its classing of a given order agreed with a second analysis for all 137 antiferromagnets in our tests, so it is as sure as the calculated order and structure."}, "notes": ["The remaining notes are on the crystal's structure and ground state.", "r²SCAN can give a metal moments that are too large, or that the real one lacks, and can choose the wrong order."], "values": {"is_altermagnet": false, "largest_spin_moment_within_a_sphere_μB": 2.43}, "structure": {"cell": {"a": 7.762, "c": 3.492}, "sites": [["Zr", "3f", 0.4011, 0, 0], ["Zr", "3g", 0.7473, 0, 0.5], ["Mn", "1a", 0, 0, 0], ["Ga", "2d", "1/3", "2/3", 0.5]], "relaxed_in": "r²SCAN", "starting_structure": "a calculated one from the Alexandria database"}, "ground_state": {"method": "r²SCAN", "program": "dft", "energy_above_hull_meV_per_atom": 57, "magnetic_order": "antiferromagnetic"}, "notes_on_the_results": {"notes": ["In the calculated order, spins are parallel out to 6.98 Å, and opposed in 2/3 of the Mn–Mn pairs at 7.76 Å and in 2/3 at 8.51 Å. The real crystal's pattern can be another.", "It isn't an altermagnet, since a translation takes one spin's atoms to the other's, which makes the two spins' bands the same at every k-point. None of the orders that were searched is one."]}}